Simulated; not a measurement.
{"formula": "Pt5Zn2Sn", "space_group": "Pbam", "property": "electric field gradients and quadrupole couplings", "method": {"name": "r²SCAN", "program": "dft", "known_error": "These runs use's own PAW data, which differ from the ground state's."}, "notes": ["The gradients are for atoms at rest. Vzz is the tensor's principal value of largest size. A coupling is the size of eQVzz/h, for the isotope's tabulated quadrupole moment Q (Stone, IAEA, INDC(NDS)-0833, 2021). A site's number counts its element's sites in the structure's order.", "Spin–orbit coupling is left out, which can move the gradients at and beside Pt and Sn. In our tests it moved some heavy elements' by next to nothing, and Bi's in Bi₂Se₃ by over half."], "caution": "Some of these results are doubtful; see the notes after them.", "structure": {"cell": {"a": 5.594, "b": 10.974, "c": 4.022}, "sites": [["Pt", "2a", 0, 0, 0], ["Pt", "4g", 0.0477, 0.2574, 0], ["Pt", "4h", 0.2239, 0.6163, 0.5], ["Zn", "4h", 0.1898, 0.8581, 0.5], ["Sn", "2c", 0, 0.5, 0]], "relaxed_in": "r²SCAN", "starting_structure": "a calculated one from the Alexandria database"}, "values": {"sites": {"Pt1": {"Vzz_1e21_V_per_m2": 18.3, "asymmetry": 0.23, "Vzz_axis": "at 51° to its shortest bond (to Zn)"}, "Pt2": {"Vzz_1e21_V_per_m2": -9.33, "asymmetry": 0.44, "Vzz_axis": "at 63° to its shortest bond (to Sn)"}, "Pt3": {"Vzz_1e21_V_per_m2": 12.0, "asymmetry": 0.58, "Vzz_axis": "at 40° to its shortest bond (to Zn)"}, "Zn": {"Vzz_1e21_V_per_m2": 2.38, "asymmetry": 0.64, "isotope": "67Zn", "quadrupole_coupling_size_MHz": 7.01, "highest_NQR_line_MHz": 1.97}, "Sn": {"Vzz_1e21_V_per_m2": -10.7, "asymmetry": 0.97}}}, "ground_state": {"method": "r²SCAN", "program": "dft", "energy_above_hull_meV_per_atom": 18, "magnetic_order": "none"}, "notes_on_the_results": {"notes": ["By Löwdin's projections in the DFT code, Pt1's d orbitals hold 9.19 electrons, and dxy + dx²−y² − (dxz + dyz)/2 − dz² is −0.03, with z along the axis of Vzz; Pt2's d orbitals hold 9.18 electrons, and dxy + dx²−y² − (dxz + dyz)/2 − dz² is +0.06, with z along the axis of Vzz; Pt3's d orbitals hold 9.18 electrons, and dxy + dx²−y² − (dxz + dyz)/2 − dz² is −0.02, with z along the axis of Vzz. These counts move charge from anions to cations, so they compare only between sites with like neighbours, and to about 0.03 electron. A positive imbalance makes Vzz more positive, but uneven p orbitals, which aren't counted, often outweigh it.", "The gradient at Pt1, Pt2 and Pt3 is what is left of large parts that cancel.", "At Zn and Sn, a coarser mesh of k-points may change the gradient by up to a quarter, or by 0.04 × 10²¹ V/m² where it is small.", "We haven't compared a gradient at Pt1, Pt2 and Pt3 with measurement, so the known error doesn't cover it.", "Where the asymmetry is near 1, Vzz's sign and axis say little."]}, "run_times": {"this_property": ["r²SCAN single point with electric field gradients (16 atoms, 704 k-points): 3.1 min on 4 vCPUs (Intel Xeon).", "r²SCAN single point with electric field gradients on a coarser k-mesh as a check (16 atoms, 378 k-points): 91 s on 4 vCPUs (Intel Xeon).", "r²SCAN single point (16 atoms, 378 k-points): 26 s on 16 vCPUs (Intel Xeon).", "Together these used 25 vCPU-minutes."]}}